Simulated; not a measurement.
{"material": "amorphous Sn₆₀In₂₀W₂₀ oxide", "nominal_atomic_percent": {"In": 6.45, "O": 67.74, "Sn": 19.35, "W": 6.45}, "how_its_cells_were_made": "The learned potential PET-MAD-S 1.6 cooled 6 melts of about 99 atoms (starting temperature 3300 to 3600 K) at 73 to 79 K/ps, with its pressure corrected to DFT's, to 45% of their starting temperature, and then to 300 K in a few ps. VASP, in r²SCAN+rVV10 without spin, then relaxed each glass's atoms and volume at 0 K. Springs kept the hot anions from pairing. So fast a quench leaves more disorder than a real glass has, and the composition may really crystallise or unmix.", "cell": "Number 6 of 6. One cell's values scatter about the glass's.", "atoms_in_the_cell": {"In": 6, "O": 67, "Sn": 20, "W": 6}, "structure": {"method": "A learned potential's quench, last relaxed in r²SCAN+rVV10 by our DFT code.", "cubic_cell_side_angstrom": 10.903, "positions_angstrom": {"In": [[1.65, 7.11, 5.85], [1.41, 1.95, 6.94], [10.34, 4.24, 1.75], [9.01, 3.77, 5.06], [6.59, 9.33, 8.18], [7.94, 6.07, 10.04]], "O": [[7.86, 3.93, 9.53], [7.21, 0.64, 5.68], [0.55, 8.21, 4.36], [2.5, 10.34, 4.23], [10.35, 2.66, 6.42], [9.7, 5.75, 8.92], [3.56, 5.24, 1.33], [3.31, 7.18, 10.5], [2.4, 3.9, 6.51], [9.11, 10.28, 4.9], [3.68, 4.15, 3.59], [6.38, 6.5, 0.55], [5.08, 10.62, 4.44], [6.8, 8.47, 5.24], [7.59, 1.31, 10.53], [4.49, 0.35, 10.56], [6.04, 1.84, 1.6], [6.97, 3.64, 5.52], [2.31, 1.77, 8.87], [5.22, 9.54, 1.59], [7.45, 9.93, 10.1], [7.63, 10.7, 2.48], [0.51, 3.57, 8.7], [0.7, 5.46, 4.87], [10.59, 8.85, 2.0], [9.72, 1.7, 9.22], [8.49, 10.63, 7.83], [9.29, 1.78, 4.36], [3.11, 4.36, 9.57], [4.96, 8.47, 7.06], [5.53, 3.82, 0.09], [10.29, 9.71, 9.46], [0.63, 2.14, 0.24], [8.2, 2.19, 7.2], [8.9, 7.73, 0.07], [5.1, 6.0, 8.76], [5.23, 8.67, 9.73], [9.14, 7.02, 5.54], [5.91, 6.27, 3.85], [2.71, 6.52, 7.58], [1.0, 3.25, 2.77], [0.1, 7.56, 7.32], [7.99, 7.64, 8.12], [2.63, 8.09, 1.88], [8.42, 7.53, 2.81], [9.05, 2.53, 1.65], [2.97, 2.61, 0.61], [8.42, 4.93, 0.95], [5.7, 0.38, 7.91], [2.15, 10.47, 1.22], [6.27, 4.12, 2.62], [0.98, 4.74, 0.16], [0.39, 0.39, 2.9], [4.81, 2.29, 5.14], [0.33, 6.13, 2.19], [9.11, 4.94, 6.79], [3.25, 7.67, 4.72], [4.92, 3.0, 7.89], [9.65, 10.72, 0.59], [2.87, 9.62, 9.15], [9.1, 5.02, 3.46], [0.76, 7.72, 10.69], [10.85, 0.26, 6.71], [3.26, 0.55, 6.61], [1.96, 1.94, 4.91], [4.84, 5.53, 6.04], [3.53, 1.55, 2.92]], "Sn": [[1.9, 3.9, 4.49], [5.08, 7.48, 5.29], [6.27, 0.03, 0.67], [1.92, 6.42, 0.99], [3.87, 4.71, 7.64], [1.44, 9.35, 2.91], [9.4, 3.56, 8.27], [4.73, 5.64, 10.68], [1.76, 1.49, 1.86], [4.48, 3.2, 1.8], [7.08, 10.11, 4.31], [6.19, 2.05, 6.72], [3.68, 9.34, 0.33], [10.08, 6.88, 3.71], [3.85, 0.48, 8.66], [9.39, 0.76, 2.51], [5.45, 4.35, 4.52], [3.82, 7.83, 8.58], [7.27, 6.0, 2.37], [7.4, 3.11, 0.52]], "W": [[9.41, 6.79, 7.31], [8.94, 0.15, 9.61], [9.27, 0.8, 6.11], [10.29, 8.77, 0.2], [1.66, 3.27, 10.08], [3.63, 0.76, 4.75]]}}, "density": {"method": "The volume that VASP's r²SCAN+rVV10 gave after the learned potential's quench.", "known_error": "It was 4% from the measured density (root mean square) in 45 oxide glasses and dense films.", "g_per_cm3": 6.71}, "thermal_conductivity": {"method": "Calculated by the harmonic theory of Allen and Feldman, in r²SCAN+rVV10 without spin, by our plane-wave PAW DFT code. That relaxed the cell's atoms again at its volume, to 0.003 eV/Å, and found its force constants by perturbation theory, at 500 eV and Γ. They were interpolated to 4×4×4 wavevectors, with the long-ranged forces of the Born charges. A mode's diffusivity sums its couplings to the others by the heat flux, and we gave that sum's delta function a Gaussian's standard deviation of 1.1 meV, which is four spacings of the lower half of the modes. The modes have Bose–Einstein statistics, and the structure is frozen at every temperature. Anharmonicity, the long free paths of sound waves, any electrons' heat and a film's interfaces are left out.", "known_error": "It usually reads low, and it failed its check on films. For about 55 bulk oxide glasses at room temperature, it gave a median 0.8 of the measured value, and 0.65 to 1.1 for eight in ten. About a quarter of those were measured as diffusivities, which we multiplied by our own heat capacities. For 19 oxide and nitride films the median was 0.8 too, but that range was 0.5 to 1.6, and it predicted the changes between one laboratory's films no better than assuming none. In–Zn and In–Ga–Zn oxides read 0.45 to 0.75, and no oxide of Hf or Zr could be checked. Other temperatures are nearly unchecked, and the cold values can be much lower still, as Si₃N₄'s was at 100 K.", "at_300_k_w_per_m_k": 0.677, "along_x_y_and_z_at_300_k_w_per_m_k": [0.685, 0.606, 0.741], "by_temperature_w_per_m_k": {"100 K": 0.358, "150 K": 0.481, "200 K": 0.569, "250 K": 0.632, "300 K": 0.677, "400 K": 0.734, "500 K": 0.765, "600 K": 0.784}}, "dielectric_response": {"method": "Perturbation theory in r²SCAN+rVV10 by our DFT code, on a shifted 2×2×2 mesh, with the ions' part from the harmonic modes at Γ. One soft mode can dominate that part in a cell.", "known_error": "These weren't themselves checked against measurements. In 356 oxide cells both constants were a median 2% above those of a method in VASP, whose static constant erred by about 25% against measured oxides. That one was 1.6 to 1.8 times too high for five of nine films with much La or Zr, and only 0.4 to 0.6 of the four highest measured constants, those of Nb₂O₅, SrTa₂O₆, LaLuO₃ and a bismuth borate.", "electronic_dielectric_constant": 4.3, "static_dielectric_constant": 14.9, "mean_born_charges_e": {"In": 3.46, "O": -2.11, "Sn": 4.24, "W": 5.96}}, "run_times": ["r²SCAN+rVV10 relaxation, perturbation theory with a field and Allen–Feldman sums in our DFT code (99 atoms): 713 s on 16 vCPUs (AMD EPYC)."]}